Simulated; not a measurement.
{"formula": "LiBaP", "space_group": "P-6m2", "property": "electric field gradients and quadrupole couplings", "method": {"name": "r²SCAN+rVV10", "program": "dft", "known_error": "In our tests on 74 crystals, 83 quadrupole couplings of various elements lay typically 10% from the measured ones, and within 25% four times in five, though small ones can be far off."}, "notes": ["The gradients are for atoms at rest. Vzz is the tensor's principal value of largest size. A coupling is the size of eQVzz/h, for the isotope's tabulated quadrupole moment Q (Stone, IAEA, INDC(NDS)-0833, 2021).", "The remaining notes are on the crystal's structure and ground state.", "A real form can lie above another if it is made at high pressure or temperature. DFT can also misrank two forms, as r²SCAN puts rutile above anatase, and hcp Co above bcc."], "caution": "The crystal's structure or ground state is in some doubt; see the notes after the results.", "values": {"sites": {"Li": {"Vzz_1e21_V_per_m2": 0.42, "asymmetry": 0.0, "Vzz_axis": "along c", "isotope": "7Li", "quadrupole_coupling_size_MHz": 0.407, "highest_NQR_line_MHz": 0.204}, "Ba": {"Vzz_1e21_V_per_m2": -11.7, "asymmetry": 0.0, "isotope": "137Ba", "quadrupole_coupling_size_MHz": 66.8, "highest_NQR_line_MHz": 33.4}, "P": {"Vzz_1e21_V_per_m2": 1.0, "asymmetry": 0.0}}}, "structure": {"cell": {"a": 4.399, "c": 4.492}, "sites": [["Li", "1a", 0, 0, 0], ["Ba", "1d", "1/3", "2/3", 0.5], ["P", "1e", "2/3", "1/3", 0]], "relaxed_in": "r²SCAN+rVV10", "starting_structure": "a calculated one from the Materials Project"}, "ground_state": {"method": "r²SCAN+rVV10", "program": "dft", "energy_above_hull_meV_per_atom": 38, "magnetic_order": "none"}, "notes_on_the_results": {"notes": ["The remaining notes are on the crystal's structure and ground state.", "The crystal lies 38 meV per atom above another structure of this formula, one from the Materials Project in space group P6_3/mmc.", "At its size, the gap in r²SCAN+rVV10 is typically 20 to 40% too narrow, by our tests, and can be under half the real one."]}, "run_times": {"this_property": ["r²SCAN+rVV10 single point with electric field gradients (3 atoms, 9×9×9 k-mesh): 7 s on 4 vCPUs (AMD EPYC)."]}}